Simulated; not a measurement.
{"formula": "CsBr", "space_group": "Pm-3m", "property": "sound speeds, the Debye temperature, and rough estimates of the thermal conductivity", "method": {"name": "Christoffel's equation for sound, starting from the crystal as relaxed in r²SCAN", "program": "dft", "run_in": "r²SCAN", "by_quantity": ["Debye temperature, longitudinal speed of sound, transverse speed of sound: r²SCAN, from the elastic constants"], "in_general": "The elastic constants, from strained cells in the ground state's own method, give the speeds and the Debye temperature. Cahill's model gives the conductivity of a glass, and Slack's formula a rough one for the crystal, with no scattering calculated and the anharmonicity guessed from Poisson's ratio. In our test on 51 measured crystals, with r²SCAN's elastic constants, Slack's was typically off by a factor of 2.6, either way. The ground state's own program gives the stresses. Our own scripts fit the elastic constants to them, and apply the published formulas."}, "structure": {"cell": {"a": 4.324}, "sites": [["Cs", "1a", 0, 0, 0], ["Br", "1b", 0.5, 0.5, 0.5]], "relaxed_in": "r²SCAN", "starting_structure": "a measured one from the Crystallography Open Database"}, "values": {"longitudinal_sound_speed_of_a_polycrystal_in_km/s": 2.52, "shear_sound_speed_of_a_polycrystal_in_km/s": 1.45, "Debye_mean_of_the_sound_speeds_in_km/s": 1.61, "highest_sound_speed_in_any_direction_in_km/s": 2.64, "lowest_sound_speed_in_any_direction_in_km/s": 1.36, "acoustic_impedance_of_a_polycrystal_in_MRayl": 11.0, "Debye_temperature_from_the_elastic_constants_in_K": 140, "least_lattice_thermal_conductivity_at_300_K_by_Cahill's_model_in_W/(m_K)": 0.25, "lattice_thermal_conductivity_at_300_K_by_Slack's_formula_in_W/(m_K)": 3.0}, "notes_on_the_results": {"notes": ["Sound, from the elastic constants by the DFT code's r²SCAN: in a polycrystal 2.52 km/s lengthwise and 1.45 in shear, from a bulk modulus of 15.4 GPa, a shear modulus of 9.2 GPa and a density of 4.37 g/cm³. Its acoustic impedance is 11.0 MRayl.", "The three waves' speeds in km/s are 2.64, 1.36 and 1.36 along a. Over all directions they range from 1.36 to 2.64.", "Debye temperature: 140 K, from a mean speed of 1.61 km/s, which is over the single crystal's directions and weights the slowest waves most.", "Cahill's model gives 0.25 W/(m K) at 300 K for the conductivity that its lattice would have as a glass, which is roughly the least that it could have.", "Slack's formula gives 3 W/(m K) at 300 K, for 2 atoms in the primitive cell and a Grüneisen parameter of 1.50, which is only guessed from Poisson's ratio, 0.25. No scattering of phonons was calculated."]}, "run_times": {"this_calculation": ["r²SCAN relaxation in a fixed cell for the elastic constants, 2 runs (2 atoms, 256 k-points, 1 step): 2 s each on 4 vCPUs (Intel Xeon)."]}}